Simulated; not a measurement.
{"material": "amorphous SiO₂/largely crystalline HfO₂ with an oxide layer of 50% Sc and 50% Y", "family": "dipole layers between amorphous silica and largely crystalline hafnia", "design": {"dopant": "Y", "codopant": "Sc", "share": 50}, "added_cations_1e14_per_cm2": {"Sc": 3.63, "Y": 3.63}, "method": "Learned potentials made this structure. NEP89 quenched the two films, and PET-MAD relaxed them, and then, with every mass set to 25 u, melted the middle of the stack at 5000 K, held it at 3200 K for 4.5 ps, cooled it to 1400 K in 9 ps and then to 100 K, and relaxed it. r²SCAN at 500 eV (PAW, Γ point, dipole correction) then relaxed it for up to 12 steps, towards 0.12 eV/Å. Atoms tagged 0 stayed where the potentials put them, and those tagged 2 moved as one body. The undoped stacks' and crystalline oxides' values were calculated beforehand in the DFT code, with the same PAW files. A threshold shift is the vacuum step of a blank, which is the same stack with a layer of HfO₂, less this stack's.", "check_against_measurements": "This method missed its check: for six elements, differences between mean shifts were 0.32 V off, where 0.25 was allowed and predicting no change gives 0.44. That supports a large change's direction, and not its size. The other quantities are unchecked. Measured with Sc alone, in other stacks: −0.05 V for a whole film of its oxide, with fixed charge taken out (Adachi et al., ECS Transactions 11(4), 157, 2007). Measured with Y alone, in other stacks: −0.14 V for 0.1 nm of its oxide, and −0.22 V for 0.7 nm (Zheng et al., IEEE Transactions on Electron Devices, 2022).", "limits": "There is no silicon channel, gate metal or fixed charge, and the layer was put at the interface by hand. The potentials have no explicit long-range electrostatics. PET-MAD's energies favour large dipoles more than r²SCAN's do, so it probably exaggerates differences between layers. The slab's free faces can set its gap. The melt's height is fixed by an assumed volume for each oxide, which the added thickness mostly repeats.", "note": "This is one small glass. Its step scatters from glass to glass by 0.6 to 1.2 V, depending on the layer, so only the mean of many is a prediction. A state's shares are as the DFT code divides it among the atoms, and another division would give other shares.", "zero_of_the_shifts": "The blank only adds HfO₂ to HfO₂, which should shift nothing, yet its vacuum step lies 0.26 ± 0.05 V from that of the stack with no layer, for an unknown cause. So the zero of these shifts is unsure by about that much, and those from the blank were mostly more negative than the measured ones.", "threshold_shift_of_all_cells_V": {"mean": -0.287, "standard_error": 0.081, "cells": 128, "mean_from_the_stack_with_no_layer": -0.023}, "r2SCAN": {"vacuum_step_hafnia_less_silica_eV": -1.875, "slab_gap_eV": 3.131, "highest_filled_state_shares": {"O": 0.94, "Si": 0.0, "Hf": 0.01, "Y": 0.02, "Sc": 0.02}, "lowest_empty_state_shares": {"O": 0.41, "Si": 0.0, "Hf": 0.52, "Y": 0.0, "Sc": 0.07}, "threshold_shift_V": 0.325, "largest_force_left_eV_per_angstrom": 0.108, "dopants": {"Sc": {"effective_coordination_number": 5.36, "oxygen_bond_angstrom": 2.114, "share_of_its_oxygens_on_Si": 0.26, "share_of_its_oxygens_on_Hf": 0.68}, "Y": {"effective_coordination_number": 4.5, "oxygen_bond_angstrom": 2.228, "share_of_its_oxygens_on_Si": 0.61, "share_of_its_oxygens_on_Hf": 0.39}}, "Si_O_Si_bridges": 40, "oxygens_on_one_Si": 16, "O_O_bonds": 0}, "structure_from_the_learned_potentials": {"cell_angstrom": [10.5, 10.5, 29.0], "elements": "O O Si O O O O O O O Si O O O Si Si O O Si Si O O Si Si O O Si O Si Si O Si Si Si Si Si O Si Si O Si O Si O O O O O Si O O O O O O Si O O O O O O O Si O O Si O O O O O Hf O O Hf O O O O O Hf Hf Hf O Hf O O O O Hf O O O Hf O O Hf Hf O O O O O O O Hf O O O Hf Hf Hf O O O O O O O O Hf O O O Hf Hf Hf O Hf O Hf O O Hf O O O O Hf Hf Hf O O O O O Y O Sc O O O Y O O Y O O O Sc Sc Y Sc", "tags": "01011101001011010000100101111100011100000000010100001111011111011111100021121221221111222221221111221121121221112112212122112112122221121122122111111111111111111111", "positions_angstrom": [[8.918, 8.432, 8.467], [3.153, 1.206, 12.195], [9.775, 1.052, 7.233], [7.473, 9.595, 10.052], [1.076, 7.365, 12.43], [5.34, 0.374, 11.044], [4.837, 8.443, 8.065], [10.232, 2.915, 10.726], [6.283, 1.078, 8.681], [0.777, 1.049, 6.646], [0.072, 7.55, 16.997], [5.702, 6.305, 5.637], [7.593, 7.098, 10.582], [4.627, 6.477, 10.001], [7.134, 6.383, 6.509], [2.258, 6.423, 13.151], [3.78, 4.45, 5.382], [2.109, 9.531, 5.521], [1.842, 8.138, 6.363], [5.511, 2.351, 8.035], [1.595, 8.163, 16.928], [2.535, 3.349, 7.336], [4.111, 5.93, 6.032], [9.315, 4.234, 10.542], [6.579, 3.515, 7.812], [2.061, 0.178, 14.354], [0.353, 1.557, 10.085], [9.258, 10.11, 13.291], [0.466, 6.988, 10.902], [8.436, 8.298, 9.987], [4.159, 5.885, 7.656], [8.142, 3.76, 7.535], [2.794, 3.078, 8.905], [3.046, 1.369, 13.886], [3.097, 5.9, 10.391], [1.342, 3.978, 14.755], [8.94, 2.442, 6.934], [2.239, 0.499, 6.219], [9.228, 8.556, 6.876], [8.087, 7.658, 6.107], [5.133, 6.892, 8.5], [8.111, 5.044, 6.51], [3.501, 2.99, 6.071], [4.367, 2.756, 9.104], [4.866, 2.257, 6.561], [9.852, 7.579, 15.601], [2.849, 6.98, 5.714], [7.81, 1.928, 13.94], [3.508, 9.333, 8.394], [3.264, 0.193, 7.5], [6.653, 6.576, 8.051], [2.259, 8.384, 7.932], [10.277, 5.564, 10.658], [9.943, 8.234, 10.745], [3.289, 5.907, 12.006], [3.839, 10.421, 11.385], [0.204, 7.961, 6.419], [2.676, 4.479, 9.769], [7.688, 1.128, 11.444], [6.861, 9.897, 13.532], [0.027, 6.184, 17.9], [2.44, 2.822, 14.359], [8.663, 4.085, 9.046], [6.725, 0.488, 10.247], [3.321, 9.834, 9.923], [4.553, 1.214, 14.523], [7.916, 0.578, 13.013], [1.79, 1.985, 9.442], [10.308, 3.545, 14.635], [9.102, 10.183, 6.624], [2.8, 1.732, 5.288], [9.939, 0.973, 8.853], [10.198, 7.953, 23.285], [4.721, 8.194, 19.477], [8.405, 0.565, 19.971], [6.698, 2.705, 23.287], [3.206, 3.342, 18.057], [1.451, 3.998, 23.659], [3.198, 1.23, 21.898], [4.918, 5.729, 20.072], [10.196, 9.204, 21.701], [3.198, 2.703, 23.285], [5.076, 9.708, 18.227], [10.052, 2.112, 19.595], [6.57, 0.602, 17.894], [8.3, 8.539, 14.632], [8.448, 1.559, 23.712], [3.198, 6.48, 21.9], [6.699, 6.48, 21.899], [8.446, 9.248, 23.659], [8.448, 5.367, 22.186], [6.312, 4.355, 13.774], [10.199, 6.482, 21.896], [1.447, 1.557, 23.71], [3.286, 6.872, 16.322], [4.972, 0.418, 19.996], [10.283, 0.685, 18.128], [1.361, 9.897, 18.396], [3.198, 7.954, 23.286], [4.948, 1.557, 23.711], [10.153, 3.528, 18.04], [1.756, 4.767, 16.168], [10.198, 1.231, 21.899], [4.934, 2.965, 19.816], [4.763, 5.455, 16.331], [4.949, 6.807, 23.711], [4.913, 4.525, 18.274], [6.697, 9.203, 21.703], [10.197, 3.954, 21.705], [5.437, 7.012, 13.59], [6.644, 7.036, 19.678], [8.422, 10.049, 17.976], [6.699, 7.952, 23.286], [1.598, 8.308, 19.626], [6.32, 3.164, 17.663], [4.944, 3.998, 23.66], [8.445, 4.0, 23.661], [8.085, 6.492, 13.774], [6.698, 1.23, 21.899], [6.729, 5.712, 18.232], [8.45, 6.807, 23.712], [4.948, 0.117, 22.186], [6.706, 8.024, 15.597], [1.427, 2.931, 19.724], [3.198, 3.954, 21.701], [3.196, 1.883, 19.584], [6.608, 1.885, 19.517], [1.447, 0.118, 22.184], [8.238, 3.072, 19.52], [4.948, 5.368, 22.187], [4.947, 9.248, 23.66], [8.447, 0.119, 22.186], [6.698, 3.952, 21.703], [7.018, 8.666, 18.569], [3.132, 7.092, 19.912], [1.446, 9.248, 23.657], [9.935, 8.572, 18.2], [8.493, 6.391, 20.122], [3.198, 9.202, 21.702], [10.198, 2.704, 23.287], [1.421, 4.468, 18.226], [1.447, 5.368, 22.187], [1.447, 6.807, 23.711], [3.185, 0.298, 18.117], [7.812, 4.385, 15.82], [1.875, 6.931, 10.072], [8.545, 9.949, 16.088], [0.906, 9.762, 12.811], [3.081, 6.035, 18.206], [8.582, 4.154, 13.886], [0.574, 0.44, 11.172], [8.27, 4.356, 11.768], [4.302, 8.561, 16.641], [6.128, 2.701, 15.115], [1.407, 5.701, 20.088], [2.844, 7.254, 14.402], [4.936, 9.0, 14.226], [1.505, 0.454, 20.091], [3.657, 9.216, 12.427], [1.484, 5.129, 13.622], [8.178, 4.285, 17.742], [6.452, 6.062, 15.094], [6.578, 5.971, 12.084], [10.341, 7.106, 19.834]]}, "structure_after_r2SCAN": {"cell_angstrom": [10.5, 10.5, 29.0], "elements": "O O Si O O O O O O O Si O O O Si Si O O Si Si O O Si Si O O Si O Si Si O Si Si Si Si Si O Si Si O Si O Si O O O O O Si O O O O O O Si O O O O O O O Si O O Si O O O O O Hf O O Hf O O O O O Hf Hf Hf O Hf O O O O Hf O O O Hf O O Hf Hf O O O O O O O Hf O O O Hf Hf Hf O O O O O O O O Hf O O O Hf Hf Hf O Hf O Hf O O Hf O O O O Hf Hf Hf O O O O O Y O Sc O O O Y O O Y O O O Sc Sc Y Sc", "tags": "01011101001011010000100101111100011100000000010100001111011111011111100021121221221111222221221111221121121221112112212122112112122221121122122111111111111111111111", "positions_angstrom": [[8.918, 8.432, 8.467], [3.076, 1.17, 12.161], [9.775, 1.052, 7.233], [7.306, 9.482, 9.987], [0.925, 7.256, 12.35], [5.233, 0.313, 11.0], [4.837, 8.443, 8.065], [10.232, 2.869, 10.738], [6.283, 1.078, 8.681], [0.777, 1.049, 6.646], [-0.218, 7.232, 16.726], [5.702, 6.305, 5.637], [7.525, 7.007, 10.539], [4.563, 6.488, 9.986], [7.134, 6.383, 6.509], [2.065, 6.253, 13.004], [3.78, 4.45, 5.382], [2.109, 9.531, 5.521], [1.842, 8.138, 6.363], [5.511, 2.351, 8.035], [1.315, 7.827, 16.727], [2.535, 3.349, 7.336], [4.111, 5.93, 6.032], [9.292, 4.16, 10.531], [6.579, 3.515, 7.812], [1.802, 0.093, 14.255], [0.366, 1.527, 10.078], [9.058, 9.908, 13.149], [0.357, 6.946, 10.815], [8.332, 8.234, 9.946], [4.159, 5.885, 7.656], [8.142, 3.76, 7.535], [2.794, 3.078, 8.905], [2.861, 1.225, 13.826], [3.008, 5.917, 10.294], [1.142, 3.812, 14.554], [8.94, 2.442, 6.934], [2.239, 0.499, 6.219], [9.228, 8.556, 6.876], [8.087, 7.658, 6.107], [5.133, 6.892, 8.5], [8.111, 5.044, 6.51], [3.501, 2.99, 6.071], [4.367, 2.756, 9.104], [4.866, 2.257, 6.561], [9.657, 7.338, 15.296], [2.849, 6.98, 5.714], [7.613, 1.726, 13.888], [3.508, 9.333, 8.394], [3.264, 0.193, 7.5], [6.653, 6.576, 8.051], [2.259, 8.384, 7.932], [10.207, 5.51, 10.624], [9.831, 8.194, 10.73], [3.144, 5.818, 11.896], [3.725, 10.378, 11.357], [0.204, 7.961, 6.419], [2.622, 4.493, 9.691], [7.594, 1.014, 11.396], [6.65, 9.713, 13.392], [-0.32, 5.862, 17.617], [2.304, 2.704, 14.277], [8.663, 4.085, 9.046], [6.624, 0.409, 10.207], [3.234, 9.801, 9.901], [4.33, 0.991, 14.51], [7.734, 0.394, 12.94], [1.809, 1.973, 9.46], [10.13, 3.329, 14.469], [9.102, 10.183, 6.624], [2.8, 1.732, 5.288], [9.939, 0.973, 8.853], [9.835, 7.604, 22.983], [4.382, 7.856, 19.21], [8.057, 0.236, 19.689], [6.334, 2.356, 22.986], [2.852, 3.01, 17.762], [1.087, 3.65, 23.358], [2.834, 0.881, 21.596], [4.57, 5.39, 19.805], [9.833, 8.856, 21.4], [2.834, 2.355, 22.984], [4.774, 9.37, 17.959], [9.724, 1.778, 19.315], [6.244, 0.272, 17.588], [8.062, 8.283, 14.381], [8.085, 1.21, 23.41], [2.834, 6.132, 21.598], [6.336, 6.131, 21.598], [8.083, 8.899, 23.358], [8.085, 5.019, 21.885], [6.116, 4.136, 13.592], [9.835, 6.134, 21.594], [1.083, 1.208, 23.408], [2.991, 6.521, 16.112], [4.637, 0.089, 19.711], [9.953, 0.358, 17.857], [1.023, 9.571, 18.107], [2.835, 7.605, 22.985], [4.584, 1.209, 23.409], [9.83, 3.221, 17.798], [1.509, 4.656, 15.946], [9.834, 0.882, 21.597], [4.583, 2.628, 19.517], [4.464, 5.116, 16.067], [4.585, 6.459, 23.41], [4.564, 4.201, 18.008], [6.334, 8.854, 21.401], [9.834, 3.606, 21.403], [5.259, 6.796, 13.408], [6.283, 6.707, 19.408], [8.1, 9.73, 17.696], [6.336, 7.604, 22.985], [1.228, 7.978, 19.37], [6.023, 2.872, 17.414], [4.58, 3.65, 23.358], [8.081, 3.651, 23.36], [7.868, 6.252, 13.636], [6.335, 0.882, 21.598], [6.338, 5.438, 17.935], [8.087, 6.458, 23.41], [4.584, -0.231, 21.885], [6.506, 7.781, 15.438], [1.1, 2.599, 19.458], [2.834, 3.605, 21.4], [2.852, 1.539, 19.272], [6.272, 1.558, 19.212], [1.083, -0.231, 21.882], [7.902, 2.738, 19.271], [4.584, 5.019, 21.885], [4.584, 8.899, 23.358], [8.083, -0.23, 21.885], [6.334, 3.604, 21.402], [6.703, 8.351, 18.348], [2.777, 6.794, 19.647], [1.082, 8.9, 23.356], [9.596, 8.232, 17.917], [8.134, 5.982, 19.799], [2.834, 8.854, 21.4], [9.834, 2.355, 22.986], [1.092, 4.156, 17.982], [1.084, 5.02, 21.885], [1.083, 6.459, 23.41], [2.848, -0.053, 17.845], [7.575, 4.191, 15.668], [1.766, 6.928, 9.984], [8.336, 9.679, 15.838], [0.714, 9.615, 12.728], [2.783, 5.688, 17.988], [8.37, 3.906, 13.755], [0.566, 0.387, 11.147], [8.182, 4.222, 11.694], [4.031, 8.221, 16.421], [5.871, 2.508, 14.972], [1.043, 5.371, 19.798], [2.668, 7.067, 14.24], [4.735, 8.748, 14.108], [1.148, 0.12, 19.805], [3.467, 9.16, 12.37], [1.283, 4.937, 13.396], [7.877, 4.052, 17.579], [6.225, 5.822, 14.934], [6.432, 5.774, 11.926], [9.977, 6.77, 19.536]]}, "run_times": ["melt and quench of 2 cells with the learned potential PET-MAD, 64 runs (164 atoms): 2,066 to 5,312 s each on 4 vCPUs (AMD EPYC, Intel Xeon).", "r²SCAN relaxation, 128 runs (164 atoms): 88 to 698 s each on 16 vCPUs (AMD EPYC, Intel Xeon).", "HSE06 single point, 4 runs (164 atoms): 453 to 908 s each on 16 vCPUs (AMD EPYC, Intel Xeon)."]}